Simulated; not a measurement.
{"formula": "NaCuZrSe2S", "space_group": "Cmcm", "property": "band gap", "method": {"name": "HSE06, without phonons or spin–orbit coupling, but for the values that name the coupling", "program": "dft", "known_error": "In our tests on nine compounds of Cu with an early transition metal, HSE06 was usually too wide, by 0.3 eV on average, and in two such oxides of Ag it was within 0.25."}, "notes": ["Coordinates of k are in the reciprocal axes of the conventional cell."], "structure": {"cell": {"a": 3.807, "b": 13.422, "c": 9.898}, "sites": [["Na", "4c", 0, 0.2611, 0.25], ["Cu", "4c", 0, 0.5288, 0.25], ["Zr", "4a", 0, 0, 0], ["Se", "8f", 0, 0.3634, 0.5566], ["S", "4c", 0, 0.9303, 0.25]], "relaxed_in": "r²SCAN", "starting_structure": "a calculated one from the Open Quantum Materials Database"}, "values": {"band_gap_eV": 1.04, "gap_type": "indirect", "valence_top_at": "Γ", "conduction_bottom_at": "zone-boundary point k = (0, 1, 0)", "least_direct_gap_eV": 1.13, "least_direct_gap_at": "Γ", "band_gap_with_spin_orbit_eV": 1.03}, "ground_state": {"method": "r²SCAN", "program": "dft", "energy_above_hull_meV_per_atom": 6, "band_gap_eV": 0.53, "magnetic_order": "none"}, "notes_on_the_results": {"notes": ["The gap with spin–orbit coupling is HSE06's, less the 0.01 eV that the coupling takes from the gap in r²SCAN on this structure."]}, "run_times": {"this_property": ["HSE06 single point with band energies (12 atoms, 81 k-points, bands at 4 k-points): 37 s on 16 vCPUs (Intel Xeon).", "r²SCAN+SOC single point with band energies (12 atoms, 81 k-points, with a search for the band edges over many further k-points): 35 s on 16 vCPUs (Intel Xeon).", "Together these used 19 vCPU-minutes.", "Of these, the runs added for a study of the band edges with spin–orbit coupling (methods run: r²SCAN+SOC) used 9.3 vCPU-minutes.", "A calculation may also rest on runs that weren't added for it."]}}